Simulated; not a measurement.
{"formula": "KNaEuTaO5", "space_group": "P4/nmm", "property": "magnetic ordering temperature, exchange couplings and magnons", "method": {"name": "r²SCAN+U (U = 5.4 eV on Eu) linear response, with a classical Monte Carlo", "program": "The DFT code and UppASD 6.0.2", "known_error": "Our tests had too few crystals with such spins to give its error."}, "notes": ["The spins are turned slightly, with all the electrons free to relax, and the energy is mapped on E = −Σ J e·e over pairs of unit vectors, so a positive J favours parallel spins.", "The response is on a k-mesh of 64 points, with 192 empty bands and a smearing of 0.05 eV.", "The Curie–Weiss temperature is much rougher than an ordering temperature, and can have the wrong sign where couplings compete.", "With the same couplings, quantum spins S would have mean-field and Curie–Weiss temperatures (S + 1)/S times as large as these classical ones.", "The model leaves out the spins' dipolar energy, which matters where they order at a few kelvin.", "With a U the couplings and magnons may still be too strong. Classical spins order too low, which can hide that in the temperature.", "The values leave out spin–orbit coupling.", "The remaining notes are on the crystal's structure and ground state.", "r²SCAN puts Eu's filled 4f levels too high, which narrows the gap of a compound of divalent Eu or closes it, and its volume can be 5% too small. It also binds trivalent Eu too weakly, by about 0.6 eV for each Eu atom beyond its usual error, in our test against measurement.", "Beside the open 4f shell of trivalent Ce, Eu or Yb, the gap in r²SCAN usually opens at the 4f levels, and was 4 to 8 times too narrow in our tests on five oxides.", "r²SCAN can choose the wrong magnetic order, or give one to a crystal that really has none."], "caution": "Some of these results are doubtful; see the notes after them.", "structure": {"origin_choice": 2, "cell": {"a": 5.683, "c": 8.214}, "sites": [["K", "2a", 0.75, 0.25, 0], ["Na", "2c", 0.25, 0.25, 0.242], ["Eu", "2b", 0.75, 0.25, 0.5], ["Ta", "2c", 0.25, 0.25, 0.7404], ["O", "2c", 0.25, 0.25, 0.9649], ["O", "8j", 0.0185, 0.0185, 0.6693]], "relaxed_in": "r²SCAN", "starting_structure": "a measured one from the Crystallography Open Database"}, "values": {"neel_temperature_K": null}, "ground_state": {"method": "r²SCAN", "program": "dft", "energy_above_hull_meV_per_atom": 0, "magnetic_order": "antiferromagnetic"}, "notes_on_the_results": {"notes": ["None of the figures below is given as a value, since its Eu has the moment of the trivalent ion, whose real orbital moment cancels its spin, so that the real crystal may lack the model's spins on Eu.", "In this calculation it is an insulator. Its spins are Eu 6.00 μB, with what they induce around them.", "The chief couplings in meV, each with the first atom's number of such neighbours and how their spins lie: Eu–Eu −0.17 (4 at 4.02 Å, opposed), −0.04 (4 at 5.68 Å, parallel).", "All of one atom's couplings add up to: Eu +0.54 meV. In such a sum each counts as positive where it favours this order. The model fades them out between 7 and 14 Å, and each sum is of the faded ones, though the chief couplings are given whole. In the model, parallel spins lie 0.68 meV per spin above this order, with the structure held.", "In the model this order is stable against every small turn, so no spiral, canting or other order lies lower.", "In a classical Monte Carlo (UppASD) it orders at 0.75 K, against 2.1 K in mean field. In one direction its order has next to no stiffness, since its layers or chains are hardly coupled or since couplings cancel, and a lone layer or chain of such spins never quite orders. So the Monte Carlo's figure is only an estimate: the temperature at which the order spreads across the finite sample that was simulated, or across one of its layers. Whether and where the real crystal orders would depend on its anisotropy and on quantum fluctuations, which are left out. The Curie–Weiss temperature is −3.2 K.", "Magnons, by UppASD's linear spin-wave theory without anisotropy: their band is 0.18 meV wide, and long waves travel at 0.08 km/s in the fastest direction and 0.00 in the slowest.", "In our tests this response put near neighbours' couplings up to about 4 meV too far in favour of the order that it started from. With couplings as weak as these, that can decide whether the order is stable, and raise its temperature and its magnons' energies and speeds.", "The remaining notes are on the crystal's structure and ground state.", "Its Eu has a moment of about 6 μB, which marks it as trivalent, or nearly so. The real trivalent ion has no moment in its ground state, since its orbital moment, which is left out here, cancels its spin. r²SCAN also puts its one empty majority-spin 4f level at or just above the Fermi level, which closes any real gap or makes it far too narrow."]}, "run_times": {"this_property": ["r²SCAN+U single point (18 atoms, 64 k-points, spin-polarised, light settings): 27 s on 4 vCPUs (AMD EPYC).", "r²SCAN+U single point with exchange couplings (18 atoms, 64 k-points, spin-polarised): 2.2 min on 16 vCPUs (AMD EPYC).", "UppASD, classical Heisenberg Monte Carlo temperature scan with the model's ground state and spin waves (2 spins and 78 couplings per cell, supercells of some thousands of spins): 23 s on 16 vCPUs (Intel Xeon).", "Together these used 44 vCPU-minutes."]}}